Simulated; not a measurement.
{"formula": "IrAs3", "space_group": "Im-3", "property": "self-trapping of a carrier as a small polaron", "of": {"carrier": "electron"}, "method": {"name": "r²SCAN supercell at one k-point, searched from several distortions in PBEsol, with the carrier's self-interaction avoided by taking its energy from an orbital of the distorted, neutral cell and its forces from a run with a twentieth of it", "program": "VASP 6.6.1, with our DFT code for the permittivities", "known_error": "In 34 cases in oxides and halides, of which only three were free holes, it agreed with measurement on whether a carrier traps itself."}, "notes": ["A starting distortion around a single atom was calculated for Ir, and for no other element.", "The values leave out spin–orbit coupling."], "caution": "The crystal's structure or ground state is in some doubt; see the notes after the results.", "structure": {"cell": {"a": 8.514}, "sites": [["Ir", "8c", 0.25, 0.25, 0.25], ["As", "24g", 0, 0.1451, 0.3479]], "relaxed_in": "r²SCAN", "starting_structure": "a measured one from the Crystallography Open Database"}, "values": {"trapping_energy_eV": 0.0}, "ground_state": {"method": "r²SCAN", "program": "our DFT code", "energy_above_hull_meV_per_atom": 0, "magnetic_order": "none"}, "notes_on_the_results": {"notes": ["The supercell has 64 atoms, and its images lie 12.0 Å apart. In that cell, at one mean-value k-point, away from Γ, VASP relaxed three starting distortions with PBEsol, in which none bound the electron, and then the likeliest of them with r²SCAN. In r²SCAN, at that k-point, the undistorted cell's lowest empty orbital is 57% on As and 43% on Ir, counting only what lies within spheres about the atoms, which would miss much of it if it is s-like.", "No self-trapped electron was found. From the likeliest starting structure it spread too far to count as localised in both functionals, even when the forces that it exerts on the atoms were artificially increased. So the trapping energy is given as 0. A large polaron, wider than the cell, isn't ruled out.", "The remaining notes are on the crystal's structure and ground state.", "In r²SCAN, a gap as narrow as this crystal's is often half the real one, or less."]}, "run_times": {"this_property": ["Our DFT code, r²SCAN single point (16 atoms, 3×3×3 k-mesh): 6 s on 4 vCPUs (AMD EPYC).", "Our DFT code, r²SCAN DFPT permittivity and Born charges with their ground state (16 atoms, 3×3×3 k-mesh): 4.1 min on 16 vCPUs (AMD EPYC).", "Our DFT code, r²SCAN DFPT Γ-point phonons with their ground state (16 atoms, 3×3×3 k-mesh): 8.6 min on 16 vCPUs (AMD EPYC)."]}}